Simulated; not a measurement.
{"formula": "Pd6Au5Ga", "space_group": "Immm", "property": "plasma frequency and Fermi velocity", "method": {"name": "r²SCAN", "program": "The DFT code and BoltzTraP2 26.3.1", "known_error": "In our tests on 28 metals, its plasma frequencies missed the measured ones by 13% in the median and were mostly too high, most of all in the magnets Fe and FeSn, at 1.7 and 2.6 times the measured."}, "notes": ["BoltzTraP2 interpolated the bands from 454 irreducible k-points. The sums over the Fermi surface are at 300 K, without spin–orbit coupling. The plasma frequency is Drude's, unscreened. All electrons are taken to have one mean free path λ, which isn't calculated. Correlations that make electrons heavier are left out."], "values": {"plasma_frequency_eV": 5.39, "rms_fermi_velocity_1e5_m_per_s": 8.4, "resistivity_times_mean_free_path_1e-16_ohm_m2": 14.7, "lowest_plasma_frequency_eV": 5.32, "highest_plasma_frequency_eV": 5.47, "resistivity_times_mean_free_path_along_best_axis_1e-16_ohm_m2": 14.0, "resistivity_times_mean_free_path_along_worst_axis_1e-16_ohm_m2": 15.0}, "structure": {"cell": {"a": 4.357, "b": 6.835, "c": 12.87}, "sites": [["Pd", "4g", 0, 0.2823, 0], ["Pd", "8l", 0, 0.2315, 0.3428], ["Au", "2b", 0, 0.5, 0.5], ["Au", "4i", 0, 0, 0.1596], ["Au", "4j", 0.5, 0, 0.3172], ["Ga", "2c", 0.5, 0.5, 0]], "relaxed_in": "r²SCAN", "starting_structure": "a calculated one from the Alexandria database"}, "ground_state": {"method": "r²SCAN", "program": "dft", "energy_above_hull_meV_per_atom": 0, "magnetic_order": "none"}, "notes_on_the_results": {"notes": ["The plasma frequency is 5.47 eV along b, 5.37 along c and 5.32 along a, with a root mean square of 5.39. On their own k-mesh, these sums have 0.25 states per eV and atom at the Fermi level.", "The resistivity times λ is 14.0 × 10⁻¹⁶ Ω m² along b, 15.0 along a and 15.0 along c, with a harmonic mean of 14.7."]}, "run_times": {"this_property": ["r²SCAN single point with band energies, 5 runs (12 atoms, 243 k-points): from 12 s (bands at 77 k-points) to 29 s (bands at 320 k-points) on 16 vCPUs (AMD EPYC), summing to 1.8 min.", "BoltzTraP2, band interpolation and Boltzmann transport, 3 runs (12 atoms): from 9 s (5 bands, 77 irreducible k-points) to 12 s (7 bands, 454 irreducible k-points) on 4 vCPUs (AMD EPYC), summing to 30 s.", "Together these used 30 vCPU-minutes."]}}